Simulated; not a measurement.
{"material": "amorphous SiO₂/largely crystalline HfO₂ with an oxide layer of 75% Sr and 25% Pr", "family": "dipole layers between amorphous silica and largely crystalline hafnia", "design": {"dopant": "Sr", "codopant": "Pr", "share": 25}, "added_cations_1e14_per_cm2": {"Pr": 1.81, "Sr": 5.44}, "method": "Learned potentials made this structure. NEP89 quenched the two films, and PET-MAD relaxed them, and then, with every mass set to 25 u, melted the middle of the stack at 5000 K, held it at 3200 K for 4.5 ps, cooled it to 1400 K in 9 ps and then to 100 K, and relaxed it. r²SCAN in our DFT code at 500 eV (PAW, Γ point, dipole correction) then relaxed it for up to 12 steps, towards 0.12 eV/Å. Atoms tagged 0 stayed where the potentials put them, and those tagged 2 moved as one body. The undoped stacks' and crystalline oxides' values were calculated beforehand in our DFT code, with the same PAW files. A threshold shift is the vacuum step of a blank, which is the same stack with a layer of HfO₂, less this stack's. The learned potential is poor for open 4f shells, so it melted La in place of Pr, and only the DFT relaxation tells the two apart. There Pr is trivalent, with its 4f electrons held in the core, so their levels are left out of the gap.", "check_against_measurements": "This method missed its check: for six elements, differences between mean shifts were 0.32 V off, where 0.25 was allowed and predicting no change gives 0.44. That supports a large change's direction, and not its size. The other quantities are unchecked. No measured shift was compared for Pr. Measured with Sr alone, in other stacks: the most negative of five caps of unknown dose (Kirsch et al., Applied Physics Letters, 2008), whose shifts were 0.25 to 0.6 V in size (Sivasubramani et al., VLSI Symposium 2007).", "limits": "There is no silicon channel, gate metal or fixed charge, and the layer was put at the interface by hand. The potentials have no explicit long-range electrostatics. PET-MAD's energies favour large dipoles more than r²SCAN's do, so it probably exaggerates differences between layers. The slab's free faces can set its gap. The melt's height is fixed by an assumed volume for each oxide, which the added thickness mostly repeats.", "note": "This is one small glass. Its step scatters from glass to glass by 0.6 to 1.2 V, depending on the layer, so only the mean of many is a prediction. A state's shares are as our DFT code divides it among the atoms, and another division would give other shares.", "caution": "Some of these results are doubtful; see the notes after them.", "zero_of_the_shifts": "The blank only adds HfO₂ to HfO₂, which should shift nothing, yet its vacuum step lies 0.26 ± 0.05 V from that of the stack with no layer, for an unknown cause. So the zero of these shifts is unsure by about that much, and those from the blank were mostly more negative than the measured ones.", "threshold_shift_of_all_cells_V": {"mean": -0.888, "standard_error": 0.077, "cells": 127, "mean_from_the_stack_with_no_layer": -0.621}, "r2SCAN": {"vacuum_step_hafnia_less_silica_eV": -1.661, "slab_gap_eV": 3.831, "highest_filled_state_shares": {"Si": 0.01, "O": 0.93, "Hf": 0.03, "Sr": 0.03, "Pr": 0.0}, "lowest_empty_state_shares": {"Si": 0.0, "O": 0.4, "Hf": 0.6, "Sr": 0.0, "Pr": 0.0}, "threshold_shift_V": 0.153, "largest_force_left_eV_per_angstrom": 0.091, "dopants": {"Pr": {"effective_coordination_number": 4.35, "oxygen_bond_angstrom": 2.382, "share_of_its_oxygens_on_Si": 1.0, "share_of_its_oxygens_on_Hf": 0.0}, "Sr": {"effective_coordination_number": 4.44, "oxygen_bond_angstrom": 2.487, "share_of_its_oxygens_on_Si": 0.63, "share_of_its_oxygens_on_Hf": 0.53}}, "Si_O_Si_bridges": 41, "oxygens_on_one_Si": 14, "O_O_bonds": 0}, "structure_from_the_learned_potentials": {"cell_angstrom": [10.5, 10.5, 29.0], "elements": "Si O O O O O O Si O Si O O Si O Si Si O O O O O O O Si O Si Si Si O Si O O Si O Si O O O Si Si O O O O O O Si Si O O O O O O Si Si O O O O O Si Si O O O O Si O Si O Si O Hf Hf O Hf Hf Hf O O Hf Hf O O Hf Hf O Hf O O O O O O O Hf O Hf Hf O O O Hf O O O O O O Hf O O Hf O O O Hf O O O Hf O O O Hf O Hf O O O O O O O Hf Hf O Hf Hf O O O O O Sr Sr O O Pr O O Pr Sr O Sr O O O Sr Sr", "tags": "00010101010100010110011010101001110000010110100111100011001011001011111012222121222122121121212221111221221122111111122222211221112121211221211111111111111111111", "positions_angstrom": [[4.192, 7.309, 6.139], [10.113, 2.678, 6.815], [5.676, 0.878, 5.017], [4.356, 4.771, 12.086], [7.445, 2.252, 6.523], [5.334, 8.658, 9.987], [2.158, 2.069, 6.294], [5.424, 9.271, 11.525], [2.629, 6.923, 5.912], [1.274, 2.065, 12.5], [1.363, 6.406, 8.24], [2.311, 5.558, 10.56], [7.486, 5.762, 8.474], [6.693, 7.176, 8.36], [5.198, 10.013, 5.836], [9.106, 0.198, 9.423], [8.448, 8.192, 6.273], [7.676, 5.145, 9.948], [9.593, 9.219, 18.372], [10.499, 6.681, 5.872], [5.989, 3.708, 5.149], [3.784, 3.437, 9.916], [2.709, 8.032, 9.76], [3.377, 1.341, 7.089], [10.223, 1.527, 12.357], [1.363, 6.176, 6.612], [9.13, 0.332, 12.34], [5.959, 2.256, 5.9], [9.394, 4.401, 11.67], [1.162, 3.162, 6.975], [6.44, 9.789, 6.858], [6.985, 4.979, 12.413], [1.617, 6.849, 9.783], [0.176, 10.478, 9.504], [8.837, 1.728, 7.12], [5.156, 6.067, 5.78], [8.263, 9.516, 8.676], [6.666, 4.734, 7.52], [5.213, 7.354, 8.977], [10.271, 4.542, 13.102], [4.788, 8.552, 5.233], [7.31, 2.68, 11.157], [4.814, 5.954, 9.742], [4.737, 2.256, 7.0], [8.452, 0.11, 10.903], [1.644, 3.34, 8.531], [6.424, 5.077, 5.926], [6.594, 1.67, 12.261], [5.765, 2.763, 13.193], [5.452, 5.257, 14.483], [9.402, 3.931, 14.304], [8.926, 6.031, 7.79], [8.643, 1.626, 8.728], [3.774, 10.405, 6.506], [5.575, 4.434, 13.118], [7.855, 4.197, 11.262], [4.245, 7.67, 7.737], [7.83, 5.786, 5.425], [4.018, 9.09, 12.308], [1.404, 4.589, 6.289], [9.848, 9.463, 12.797], [8.9, 8.202, 15.736], [8.938, 6.659, 6.28], [8.978, 0.225, 6.508], [1.936, 1.901, 10.951], [2.813, 1.052, 8.587], [0.381, 7.492, 10.633], [2.542, 2.455, 9.533], [2.022, 1.119, 13.528], [3.814, 4.956, 10.562], [5.729, 0.465, 11.606], [8.029, 9.513, 7.065], [6.686, 8.52, 12.238], [9.516, 1.52, 23.556], [4.268, 9.353, 22.455], [0.77, 7.914, 23.98], [6.017, 1.518, 23.557], [0.925, 3.046, 18.483], [9.516, 6.769, 23.555], [4.224, 9.904, 20.168], [2.518, 8.236, 22.163], [7.766, 9.356, 22.458], [2.518, 6.766, 23.552], [4.227, 4.429, 20.248], [0.764, 5.473, 23.922], [0.767, 4.102, 22.454], [9.532, 5.479, 19.871], [7.762, 5.476, 23.928], [2.331, 0.168, 19.738], [4.331, 6.98, 20.002], [7.768, 2.668, 23.982], [0.81, 9.482, 20.41], [6.018, 2.988, 22.167], [8.379, 7.421, 14.403], [7.768, 7.917, 23.983], [4.266, 7.914, 23.981], [7.766, 4.106, 22.456], [2.7, 7.052, 18.191], [7.682, 8.328, 18.271], [6.154, 0.294, 19.849], [7.722, 9.449, 20.299], [2.517, 2.986, 22.161], [4.265, 2.665, 23.981], [4.305, 8.321, 18.17], [7.762, 0.226, 23.931], [9.505, 0.266, 21.971], [2.456, 4.462, 18.28], [6.018, 9.645, 18.27], [0.77, 2.664, 23.98], [2.513, 0.262, 21.97], [2.541, 5.819, 19.807], [7.696, 4.314, 20.334], [7.951, 6.777, 19.66], [4.259, 3.292, 18.385], [0.503, 1.4, 19.575], [1.328, 6.891, 16.02], [2.851, 1.868, 18.781], [0.768, 9.352, 22.454], [9.516, 8.24, 22.167], [6.012, 0.265, 21.971], [0.764, 0.223, 23.924], [4.267, 4.103, 22.454], [2.514, 5.512, 21.969], [4.024, 3.189, 16.481], [5.999, 7.102, 18.077], [6.017, 6.766, 23.556], [6.011, 5.515, 21.969], [6.022, 5.837, 19.783], [5.703, 2.017, 19.007], [4.218, 8.165, 16.226], [4.268, 0.223, 23.926], [0.49, 6.71, 19.235], [6.018, 8.239, 22.167], [2.299, 9.572, 18.036], [9.505, 5.516, 21.97], [7.564, 3.07, 18.563], [9.575, 0.003, 19.864], [9.517, 2.99, 22.167], [2.517, 1.516, 23.554], [0.841, 7.933, 17.579], [4.267, 5.472, 23.925], [8.98, 7.093, 16.992], [9.533, 4.0, 18.47], [0.837, 4.378, 20.358], [10.307, 9.022, 15.741], [5.901, 8.274, 14.546], [1.218, 8.062, 14.033], [6.033, 4.494, 18.249], [7.787, 2.861, 16.675], [1.917, 9.74, 10.742], [0.781, 2.299, 16.714], [7.828, 0.971, 13.186], [8.836, 7.406, 11.997], [3.371, 5.625, 16.083], [1.143, 3.637, 12.877], [2.774, 1.279, 15.884], [8.072, 1.319, 19.431], [0.065, 6.123, 13.175], [7.628, 9.087, 16.255], [7.808, 5.086, 15.684], [9.348, 1.728, 15.377]]}, "structure_after_r2SCAN": {"cell_angstrom": [10.5, 10.5, 29.0], "elements": "Si O O O O O O Si O Si O O Si O Si Si O O O O O O O Si O Si Si Si O Si O O Si O Si O O O Si Si O O O O O O Si Si O O O O O O Si Si O O O O O Si Si O O O O Si O Si O Si O Hf Hf O Hf Hf Hf O O Hf Hf O O Hf Hf O Hf O O O O O O O Hf O Hf Hf O O O Hf O O O O O O Hf O O Hf O O O Hf O O O Hf O O O Hf O Hf O O O O O O O Hf Hf O Hf Hf O O O O O Sr Sr O O Pr O O Pr Sr O Sr O O O Sr Sr", "tags": "00010101010100010110011010101001110000010110100111100011001011001011111012222121222122121121212221111221221122111111122222211221112121211221211111111111111111111", "positions_angstrom": [[4.192, 7.309, 6.139], [10.113, 2.678, 6.815], [5.676, 0.878, 5.017], [4.359, 4.762, 12.039], [7.445, 2.252, 6.523], [5.344, 8.658, 9.958], [2.158, 2.069, 6.294], [5.45, 9.228, 11.498], [2.629, 6.923, 5.912], [1.257, 1.972, 12.446], [1.363, 6.406, 8.24], [2.326, 5.548, 10.526], [7.486, 5.762, 8.474], [6.693, 7.176, 8.36], [5.198, 10.013, 5.836], [9.108, 0.199, 9.408], [8.448, 8.192, 6.273], [7.707, 5.15, 9.948], [9.466, 8.991, 18.13], [10.499, 6.681, 5.872], [5.989, 3.708, 5.149], [3.79, 3.411, 9.895], [2.763, 8.025, 9.749], [3.377, 1.341, 7.089], [10.193, 1.47, 12.342], [1.363, 6.176, 6.612], [9.104, 0.266, 12.283], [5.959, 2.256, 5.9], [9.418, 4.293, 11.608], [1.162, 3.162, 6.975], [6.44, 9.789, 6.858], [7.0, 4.899, 12.378], [1.661, 6.863, 9.771], [0.17, 10.48, 9.521], [8.837, 1.728, 7.12], [5.156, 6.067, 5.78], [8.263, 9.516, 8.676], [6.666, 4.734, 7.52], [5.213, 7.354, 8.977], [10.287, 4.45, 13.042], [4.788, 8.552, 5.233], [7.291, 2.632, 11.08], [4.834, 5.93, 9.709], [4.737, 2.256, 7.0], [8.411, 0.116, 10.86], [1.644, 3.34, 8.531], [6.424, 5.077, 5.926], [6.587, 1.615, 12.183], [5.739, 2.702, 13.099], [5.428, 5.167, 14.416], [9.412, 3.833, 14.231], [8.926, 6.031, 7.79], [8.643, 1.626, 8.728], [3.774, 10.405, 6.506], [5.572, 4.359, 13.043], [7.871, 4.133, 11.217], [4.245, 7.67, 7.737], [7.83, 5.786, 5.425], [4.064, 8.996, 12.31], [1.404, 4.589, 6.289], [9.817, 9.389, 12.714], [8.84, 7.956, 15.531], [8.938, 6.659, 6.28], [8.978, 0.225, 6.508], [1.909, 1.864, 10.903], [2.813, 1.052, 8.587], [0.451, 7.526, 10.646], [2.539, 2.443, 9.518], [2.007, 0.912, 13.361], [3.821, 4.938, 10.516], [5.71, 0.416, 11.548], [8.029, 9.513, 7.065], [6.725, 8.469, 12.167], [9.387, 1.256, 23.293], [4.14, 9.089, 22.192], [0.641, 7.65, 23.716], [5.888, 1.254, 23.293], [0.818, 2.804, 18.25], [9.387, 6.505, 23.292], [4.09, 9.628, 19.894], [2.389, 7.972, 21.899], [7.637, 9.092, 22.195], [2.389, 6.502, 23.289], [4.101, 4.17, 20.0], [0.635, 5.209, 23.658], [0.638, 3.838, 22.19], [9.406, 5.218, 19.61], [7.633, 5.212, 23.665], [2.196, -0.079, 19.479], [4.222, 6.716, 19.75], [7.639, 2.404, 23.719], [0.685, 9.226, 20.146], [5.889, 2.724, 21.903], [8.336, 7.16, 14.213], [7.64, 7.653, 23.719], [4.138, 7.65, 23.718], [7.637, 3.842, 22.193], [2.562, 6.853, 17.989], [7.56, 8.088, 18.038], [6.023, 0.036, 19.588], [7.59, 9.182, 20.034], [2.388, 2.722, 21.898], [4.136, 2.401, 23.717], [4.183, 8.083, 17.922], [7.634, -0.038, 23.667], [9.376, 0.003, 21.708], [2.341, 4.24, 18.024], [5.897, 9.406, 18.003], [0.641, 2.4, 23.717], [2.384, -0.002, 21.707], [2.41, 5.575, 19.561], [7.572, 4.047, 20.08], [7.821, 6.506, 19.394], [4.138, 3.046, 18.142], [0.371, 1.151, 19.318], [1.213, 6.633, 15.832], [2.724, 1.647, 18.585], [0.639, 9.088, 22.191], [9.387, 7.976, 21.904], [5.884, 0.001, 21.707], [0.635, -0.041, 23.66], [4.138, 3.839, 22.19], [2.385, 5.248, 21.706], [3.893, 2.916, 16.249], [5.875, 6.858, 17.806], [5.889, 6.502, 23.292], [5.882, 5.251, 21.706], [5.898, 5.579, 19.524], [5.567, 1.756, 18.758], [4.031, 7.972, 15.982], [4.139, -0.041, 23.663], [0.369, 6.452, 19.027], [5.889, 7.975, 21.904], [2.169, 9.378, 17.76], [9.376, 5.252, 21.706], [7.423, 2.798, 18.325], [9.45, -0.237, 19.613], [9.388, 2.726, 21.904], [2.388, 1.253, 23.29], [0.709, 7.694, 17.365], [4.138, 5.208, 23.662], [8.93, 6.855, 16.797], [9.406, 3.748, 18.207], [0.71, 4.109, 20.102], [10.239, 8.782, 15.555], [5.798, 7.897, 14.36], [1.302, 7.912, 13.915], [5.908, 4.243, 17.993], [7.65, 2.593, 16.45], [1.914, 9.731, 10.766], [0.722, 2.046, 16.496], [7.806, 0.921, 13.125], [8.863, 7.324, 11.918], [3.234, 5.343, 15.854], [1.168, 3.534, 12.868], [2.703, 0.948, 15.722], [7.928, 1.051, 19.188], [0.108, 6.022, 13.065], [7.537, 8.802, 16.034], [7.75, 4.885, 15.573], [9.288, 1.565, 15.191]]}, "notes_on_the_results": {"known_limit": "Where our DFT code holds a lanthanide's 4f shell in the core, it uses pslibrary's PAW files with an added f projector. That projector was set by agreement with VASP, so a repeat in VASP isn't wholly independent. "}, "run_times": ["melt and quench of 2 cells with the learned potential PET-MAD, 64 runs (161 atoms): 2,069 to 5,123 s each on 4 vCPUs (AMD EPYC, Intel Xeon).", "r²SCAN relaxation in our DFT code, 127 runs (161 atoms): 134 to 1,292 s each on 16 vCPUs (AMD EPYC, Intel Xeon).", "HSE06 single point in our DFT code, 4 runs (161 atoms): 418 to 782 s each on 16 vCPUs (AMD EPYC, Intel Xeon)."]}